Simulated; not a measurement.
{"formula": "Sc2ZrZn", "space_group": "P4/mmm", "property": "magnetic ordering temperature, exchange couplings and magnons", "method": {"name": "r²SCAN linear response, with a classical Monte Carlo", "program": "The DFT code and UppASD 6.0.2"}, "notes": ["The spins are turned slightly, with all the electrons free to relax, and the energy is mapped on E = −Σ J e·e over pairs of unit vectors, so a positive J favours parallel spins.", "The response is on a k-mesh of 512 points, with 92 empty bands and a smearing of 0.1 eV.", "The Curie–Weiss temperature is much rougher than an ordering temperature, and can have the wrong sign where couplings compete.", "A coupling's neighbours are the number of such pairs that an atom of its first site has, on average."], "caution": "Some of these results are doubtful; see the notes after them.", "structure": {"cell": {"a": 3.238, "c": 8.086}, "sites": [["Sc", "2g", 0, 0, 0.2792], ["Zr", "1c", 0.5, 0.5, 0], ["Zn", "1d", 0.5, 0.5, 0.5]], "relaxed_in": "r²SCAN", "starting_structure": "a calculated one from the Alexandria database"}, "values": {"neel_temperature_K": 80, "mean_field_temperature_K": 116, "curie_weiss_temperature_K": -40, "model_keeps_the_order": true, "magnon_bandwidth_meV": 153, "fastest_magnon_speed_km_per_s": 48, "slowest_magnon_speed_km_per_s": 16, "mean_spins_with_what_they_induce_μB": {"Zr": 0.51}, "chief_couplings": [{"pair": "Zr–Zr", "distance_Å": 3.24, "neighbours": 4, "spins": "opposed", "J_meV": -5.14}, {"pair": "Zr–Zr", "distance_Å": 4.58, "neighbours": 4, "spins": "parallel", "J_meV": 0.2}, {"pair": "Zr–Zr", "distance_Å": 6.48, "neighbours": 4, "spins": "parallel", "J_meV": 2.22}, {"pair": "Zr–Zr", "distance_Å": 7.24, "neighbours": 8, "spins": "opposed", "J_meV": 0.32}, {"pair": "Zr–Zr", "distance_Å": 8.71, "neighbours": 8, "spins": "opposed", "J_meV": -0.06}, {"pair": "Zr–Zr", "distance_Å": 9.71, "neighbours": 4, "spins": "opposed", "J_meV": -0.62}]}, "ground_state": {"method": "r²SCAN", "program": "dft", "energy_above_hull_meV_per_atom": 33, "magnetic_order": "antiferromagnetic", "kind_of_order_is_decided_in_this_method": false}, "notes_on_the_results": {"notes": ["With all its spins parallel, the crystal lies 3.0 meV per spin above this order in r²SCAN, which is far less than in the model. So its spins don't follow the model, and none of these values can be relied on.", "In this calculation it is a metal.", "All of one atom's couplings add up to: Zr +30.0 meV. In such a sum each counts as positive where it favours this order. The model fades them out between 7 and 14 Å, and each sum is of the faded ones, though the chief couplings are given whole. In the model, parallel spins lie 20 meV per spin above this order, with the structure held.", "In the model this order is stable against every small turn, so no spiral, canting or other order lies lower.", "In one direction its order has next to no stiffness, since its layers or chains are hardly coupled or since couplings cancel, and a lone layer or chain of such spins never quite orders. So the Monte Carlo's figure is only an estimate: the temperature at which the order spreads across the finite sample that was simulated, or across one of its layers. Whether and where the real crystal orders would depend on its anisotropy and on quantum fluctuations, which are left out.", "The magnons are from linear spin-wave theory without anisotropy. The higher magnons would be broadened by the electrons' spin flips. The model holds these small moments at a fixed size, so its magnons may be far off.", "Moments this small change their size as they turn, which the model leaves out, so the temperatures may be wrong by a factor of two or more.", "The remaining notes are on the crystal's structure and ground state.", "The magnetic order is undecided, since the lowest states are too close to rank with confidence. Only some starts reach its moments, and DFT often gives such a metal moments that the real one lacks, so this one's may not be real."]}, "run_times": {"this_property": ["r²SCAN single point (8 atoms, 100 k-points, spin-polarised, light settings): 15 s on 4 vCPUs (AMD EPYC).", "r²SCAN single point with exchange couplings (8 atoms, 512 k-points, spin-polarised): 5.8 min on 16 vCPUs (AMD EPYC).", "UppASD, classical Heisenberg Monte Carlo temperature scan with the model's ground state and spin waves (2 spins and 134 couplings per cell, supercells of some thousands of spins): 63 s on 16 vCPUs (AMD EPYC).", "Together these used 1.9 vCPU-hours."]}}